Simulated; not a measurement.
{"series": "on hydroxylated monoclinic ZrO₂(-111), with 4.5 bridging OH per nm²: first a precursor of Hf binds at O–H and loses NMe₂ as HNMe₂; and in this step the grafted group loses NMe₂ as HNMe₂ to another O–H", "what_changes": "the rest of the precursor", "about": "These values are gathered from the members' own records, and the series may have further members that aren't given here. A pair of members is compared in the methods that have both. The methods disagree on it if two put it in opposite orders, each by more than any stated margin, and it's otherwise too close to tell if one is within that margin. Signs are counted likewise. A percentage is null where the mean size is within the margin. Agreement between methods doesn't show that they're right.", "quantities": [{"quantity": "the barrier from the lowest earlier minimum on the surface to the saddle, in eV", "methods_and_checks": ["Plane-wave PAW DFT on slabs in the DFT code, with no zero-point terms. A learned potential proposed the structures, r²SCAN+rVV10 converged them, and any other method is a single point on those. This sort of step missed our check against measurements. Against 4 measured apparent activation energies, of silanes with silica's OH and of water with Al–CH₃, with zero-point terms added, r²SCAN+rVV10 was off by 0.27 eV on average (31% of their mean size), and too low in 2. On the same structures the error was 0.26 eV (30%) in HSE06-D3(BJ), 0.28 eV (33%) in rev-vdW-DF2, 0.48 eV (56%) in RPBE. Of 5 differences over 0.3 eV between those cases, r²SCAN+rVV10 had the right sign in 3, and was off by 0.45 eV (55%) on average. One reference was measured in supercritical CO₂, and one is our slope through two measured rates. No barrier of a metal precursor, or on a nitride, was checked. As a rough test of energies, one molecule's ligand exchanges in r²SCAN+rVV10 released this share of a whole cycle's measured heat, which includes the film's condensation: 72% for Al₂O₃. RPBE has no dispersion term, so can put a state that dispersion binds, as it does a large adsorbed molecule, far too high. The methods' agreement is therefore also counted without it."], "members": [{"member": "Hf(NMe₂)₄", "note": "Its own record lists a doubt. Its step draws two distant sites together, and its energies may be far lower at a closer pair.", "r²SCAN+rVV10": 1.2, "HSE06-D3(BJ)": 1.27, "rev-vdW-DF2": 1.09, "RPBE": 0.89, "ωB97M-V": 1.39}, {"member": "HfCp(NMe₂)₃", "r²SCAN+rVV10": 0.38, "HSE06-D3(BJ)": 0.43, "rev-vdW-DF2": 0.38, "RPBE": 0.49, "ωB97M-V": 0.49}], "agreement": {"margin": 0.03, "all methods but RPBE": {"on_each_member's_sign": {"agree": 2, "disagree": 0}, "on_each_pair's_order": {"agree": 1, "disagree": 0}}, "all methods": {"on_each_member's_sign": {"agree": 2, "disagree": 0}, "on_each_pair's_order": {"agree": 1, "disagree": 0}}, "HSE06-D3(BJ) against r²SCAN+rVV10": {"on_each_member's_sign": {"agree": 2, "disagree": 0}, "on_each_pair's_order": {"agree": 1, "disagree": 0}, "mean_difference": 0.06, "mean_absolute_difference_as_percent_of_the_mean_size": 7.6, "mean_absolute_difference_in_changes_between_members_as_percent_of_their_mean_size": 2.4}, "rev-vdW-DF2 against r²SCAN+rVV10": {"on_each_member's_sign": {"agree": 2, "disagree": 0}, "on_each_pair's_order": {"agree": 1, "disagree": 0}, "mean_difference": -0.055, "mean_absolute_difference_as_percent_of_the_mean_size": 7.0, "mean_absolute_difference_in_changes_between_members_as_percent_of_their_mean_size": 13.4}, "ωB97M-V against r²SCAN+rVV10": {"on_each_member's_sign": {"agree": 2, "disagree": 0}, "on_each_pair's_order": {"agree": 1, "disagree": 0}, "mean_difference": 0.15, "mean_absolute_difference_as_percent_of_the_mean_size": 19.0, "mean_absolute_difference_in_changes_between_members_as_percent_of_their_mean_size": 9.8}, "RPBE against r²SCAN+rVV10": {"on_each_member's_sign": {"agree": 2, "disagree": 0}, "on_each_pair's_order": {"agree": 1, "disagree": 0}, "mean_difference": -0.1, "mean_absolute_difference_as_percent_of_the_mean_size": 26.6, "mean_absolute_difference_in_changes_between_members_as_percent_of_their_mean_size": 51.2}}}, {"quantity": "the largest rise on the whole way from the reactants to the products, any desorption included, in eV", "methods_and_checks": ["Plane-wave PAW DFT on slabs in the DFT code, with no zero-point terms. A learned potential proposed the structures, r²SCAN+rVV10 converged them, and any other method is a single point on those. This sort of step missed our check against measurements. Against 4 measured apparent activation energies, of silanes with silica's OH and of water with Al–CH₃, with zero-point terms added, r²SCAN+rVV10 was off by 0.27 eV on average (31% of their mean size), and too low in 2. On the same structures the error was 0.26 eV (30%) in HSE06-D3(BJ), 0.28 eV (33%) in rev-vdW-DF2, 0.48 eV (56%) in RPBE. Of 5 differences over 0.3 eV between those cases, r²SCAN+rVV10 had the right sign in 3, and was off by 0.45 eV (55%) on average. One reference was measured in supercritical CO₂, and one is our slope through two measured rates. No barrier of a metal precursor, or on a nitride, was checked. As a rough test of energies, one molecule's ligand exchanges in r²SCAN+rVV10 released this share of a whole cycle's measured heat, which includes the film's condensation: 72% for Al₂O₃. RPBE has no dispersion term, so can put a state that dispersion binds, as it does a large adsorbed molecule, far too high. The methods' agreement is therefore also counted without it."], "members": [{"member": "Hf(NMe₂)₄", "note": "Its own record lists a doubt. Its step draws two distant sites together, and its energies may be far lower at a closer pair.", "r²SCAN+rVV10": 1.2, "HSE06-D3(BJ)": 1.27, "rev-vdW-DF2": 1.09, "RPBE": 0.89, "ωB97M-V": 1.39}, {"member": "HfCp(NMe₂)₃", "r²SCAN+rVV10": 0.51, "HSE06-D3(BJ)": 0.45, "rev-vdW-DF2": 0.38, "RPBE": 0.49, "ωB97M-V": 0.58}], "agreement": {"margin": 0.03, "all methods but RPBE": {"on_each_member's_sign": {"agree": 2, "disagree": 0}, "on_each_pair's_order": {"agree": 1, "disagree": 0}}, "all methods": {"on_each_member's_sign": {"agree": 2, "disagree": 0}, "on_each_pair's_order": {"agree": 1, "disagree": 0}}, "HSE06-D3(BJ) against r²SCAN+rVV10": {"on_each_member's_sign": {"agree": 2, "disagree": 0}, "on_each_pair's_order": {"agree": 1, "disagree": 0}, "mean_difference": 0.005, "mean_absolute_difference_as_percent_of_the_mean_size": 7.6, "mean_absolute_difference_in_changes_between_members_as_percent_of_their_mean_size": 18.8}, "rev-vdW-DF2 against r²SCAN+rVV10": {"on_each_member's_sign": {"agree": 2, "disagree": 0}, "on_each_pair's_order": {"agree": 1, "disagree": 0}, "mean_difference": -0.12, "mean_absolute_difference_as_percent_of_the_mean_size": 14.0, "mean_absolute_difference_in_changes_between_members_as_percent_of_their_mean_size": 2.9}, "ωB97M-V against r²SCAN+rVV10": {"on_each_member's_sign": {"agree": 2, "disagree": 0}, "on_each_pair's_order": {"agree": 1, "disagree": 0}, "mean_difference": 0.13, "mean_absolute_difference_as_percent_of_the_mean_size": 15.2, "mean_absolute_difference_in_changes_between_members_as_percent_of_their_mean_size": 17.4}, "RPBE against r²SCAN+rVV10": {"on_each_member's_sign": {"agree": 2, "disagree": 0}, "on_each_pair's_order": {"agree": 1, "disagree": 0}, "mean_difference": -0.165, "mean_absolute_difference_as_percent_of_the_mean_size": 19.3, "mean_absolute_difference_in_changes_between_members_as_percent_of_their_mean_size": 42.0}}}, {"quantity": "the reaction energy, in eV", "methods_and_checks": ["Plane-wave PAW DFT on slabs in the DFT code, with no zero-point terms. A learned potential proposed the structures, r²SCAN+rVV10 converged them, and any other method is a single point on those. This sort of step missed our check against measurements. Against 4 measured apparent activation energies, of silanes with silica's OH and of water with Al–CH₃, with zero-point terms added, r²SCAN+rVV10 was off by 0.27 eV on average (31% of their mean size), and too low in 2. On the same structures the error was 0.26 eV (30%) in HSE06-D3(BJ), 0.28 eV (33%) in rev-vdW-DF2, 0.48 eV (56%) in RPBE. Of 5 differences over 0.3 eV between those cases, r²SCAN+rVV10 had the right sign in 3, and was off by 0.45 eV (55%) on average. One reference was measured in supercritical CO₂, and one is our slope through two measured rates. No barrier of a metal precursor, or on a nitride, was checked. As a rough test of energies, one molecule's ligand exchanges in r²SCAN+rVV10 released this share of a whole cycle's measured heat, which includes the film's condensation: 72% for Al₂O₃. RPBE has no dispersion term, so can put a state that dispersion binds, as it does a large adsorbed molecule, far too high. The methods' agreement is therefore also counted without it."], "members": [{"member": "Hf(NMe₂)₄", "note": "Its own record lists a doubt. Its step draws two distant sites together, and its energies may be far lower at a closer pair.", "r²SCAN+rVV10": 0.69, "HSE06-D3(BJ)": 0.74, "rev-vdW-DF2": 0.47, "RPBE": -0.84, "ωB97M-V": 0.75}, {"member": "HfCp(NMe₂)₃", "r²SCAN+rVV10": 0.18, "HSE06-D3(BJ)": 0.26, "rev-vdW-DF2": 0.04, "RPBE": -1.07, "ωB97M-V": 0.25}], "agreement": {"margin": 0.03, "all methods but RPBE": {"on_each_member's_sign": {"agree": 2, "disagree": 0}, "on_each_pair's_order": {"agree": 1, "disagree": 0}}, "all methods": {"on_each_member's_sign": {"agree": 0, "disagree": 2}, "on_each_pair's_order": {"agree": 1, "disagree": 0}}, "HSE06-D3(BJ) against r²SCAN+rVV10": {"on_each_member's_sign": {"agree": 2, "disagree": 0}, "on_each_pair's_order": {"agree": 1, "disagree": 0}, "mean_difference": 0.065, "mean_absolute_difference_as_percent_of_the_mean_size": 14.9, "mean_absolute_difference_in_changes_between_members_as_percent_of_their_mean_size": 5.9}, "rev-vdW-DF2 against r²SCAN+rVV10": {"on_each_member's_sign": {"agree": 2, "disagree": 0}, "on_each_pair's_order": {"agree": 1, "disagree": 0}, "mean_difference": -0.18, "mean_absolute_difference_as_percent_of_the_mean_size": 41.4, "mean_absolute_difference_in_changes_between_members_as_percent_of_their_mean_size": 15.7}, "ωB97M-V against r²SCAN+rVV10": {"on_each_member's_sign": {"agree": 2, "disagree": 0}, "on_each_pair's_order": {"agree": 1, "disagree": 0}, "mean_difference": 0.065, "mean_absolute_difference_as_percent_of_the_mean_size": 14.9, "mean_absolute_difference_in_changes_between_members_as_percent_of_their_mean_size": 2.0}, "RPBE against r²SCAN+rVV10": {"on_each_member's_sign": {"agree": 0, "disagree": 2}, "on_each_pair's_order": {"agree": 1, "disagree": 0}, "mean_difference": -1.39, "mean_absolute_difference_as_percent_of_the_mean_size": 319.5, "mean_absolute_difference_in_changes_between_members_as_percent_of_their_mean_size": 54.9}}}]}